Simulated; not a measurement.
{"step": "AlH(CH3)2Cl* → AlH(CH3)Cl* + CH3*", "face": "θ-CuAl₂(001)", "about": "Part of a network of reactions for the thermal atomic layer deposition of CuAl2 on itself. The slab was cut from the crystal at rev-vdW-DF2's lattice (a = 6.044, c = 4.870 Å), and is 7.1 Å thick, with its lowest 55% of atoms held and Al outermost. In rev-vdW-DF2 it had the lowest surface energy of 29 endings of 9 low-index faces that aren't polar, each in its smallest cell, at chemical potentials midway between those of the film's equilibria with its two neighbouring solids. In rev-vdW-DF2's tests of this slab with Cl, CO and an adatom, a finer k-mesh than the energies' moved an energy of adsorption by up to 0.07 eV (5.8%), a wider cell (where the site was the same) by 0.02 eV (1.8%), and more held layers by 0.10 eV (8.0%), where the percentages are of those energies' mean size. The film is taken to be this form of the crystal, though it may grow in another, or be amorphous.", "method": "Plane-wave PAW DFT in our DFT code. rev-vdW-DF2 made the structures and vibrations, from starts that learned potentials proposed, and r²SCAN+rVV10, optB88-vdW and RPBE are single points on those structures. optB88-vdW is close kin to rev-vdW-DF2, so their agreement shows little, and RPBE has no dispersion, so it binds large fragments too weakly. A star marks what is adsorbed. Each fragment is alone in its cell on a clean face, where a film that grows is crowded and rough. Energies are electronic, with no zero-point energy unless they say so. The slab is Al64Cu24, with its lowest 48 atoms held, in a cell of 1.46 nm² by 25 Å, with a dipole correction. Its k-mesh is 3×3 for structures and 3×3 for energies, which are extrapolated from a Gaussian smearing of 0.2 eV. Each energy had a search for lower electronic states. rev-vdW-DF2's also tested for a magnet, and the other methods have spin only where it found one. Wavenumbers are with the slab held still, so by the reduced mass the stretch of a bond to one of its atoms is too low, by up to about half where that atom is much the lighter. Reactants and products are each at their lowest found, and apart, from runs that aren't among those timed here. Atoms count as bonded within 1.22 times the sum of their covalent radii plus 0.1 Å, and hollows of different stacking aren't told apart.", "search": "The learned potential PET-MAD began 18 scans and 40 guesses with the bonds half made, and refined the lowest, which it also tried at 24 other places. Another learned potential climbed from 32 copies of the lowest tops. DFT tried 2 of the lowest paths, and a lower one may exist. Moves between sites and conformers are taken to be faster than the step. One calculator jumped between all these structures, which is the likely cause of any warning on its trajectory's energy.", "known_errors": ["Against 15 barriers of small molecules on Ru, Rh, Ir and NiAl, derived from measurements (three are those of functionals that match molecular beams, one of them RPBE), the mean absolute error was 0.41 eV (46% of the mean size) in rev-vdW-DF2, 0.50 (55%) in r²SCAN+rVV10, 0.35 (39%) in optB88-vdW and 0.16 (18%) in RPBE. On average rev-vdW-DF2 put the 7 from the gas 0.56 eV (77%) too low, the 5 splittings on the surface 0.29 eV (31%) too low and the 3 recombinations 0.28 eV (22%) too high. In rev-vdW-DF2, 29 differences between them of over 0.2 eV (0.87 on average) were 58% off, and 86% had the right sign. So rev-vdW-DF2 missed our pass mark (0.2 eV and 25%, with differences under 50% off and 85% right in sign). RPBE met it. Trends between faces are barely tested. No measured case had a halogen, a precursor or a large ligand, or was on Mo or a silicide.", "In all 26 whole reactions that were checked against tabulated enthalpies (of metal halides, carbonyls and RuO₄), all four methods put the way from the gaseous precursor to the film too far uphill, by a mean 1.6 to 1.9 eV a molecule (47% to 57% of the mean size). Their spread doesn't show this error, and how it's shared among the steps is unknown.", "A random 162 steps were searched again on PET-MAD alone, about three times as hard and from another seed. In rev-vdW-DF2 its top was over 0.1 eV lower (about 14% of a typical barrier) in 24, and that much higher in 11. Only 10 of the lower ones were converged saddles that lead to the products, and those were at most 0.5 eV lower.", "As a test of the program alone, VASP made r²SCAN+rVV10 single points on the same structures for 1099 steps of smaller fragments without spin. Its barriers differed from our DFT code's by a mean 0.004 eV (0.6% of their mean size), and by at most 0.03."], "outcome": "The top is a saddle that was converged on DFT's forces, with a negative curvature along its mode. DFT relaxations from its two sides gave the structures before and after it. Those could stop at 0.05 eV/Å, so either may be a shelf and no true minimum.", "top_above_the_reactants_eV": {"rev-vdW-DF2": 0.42, "r²SCAN+rVV10": 0.38, "optB88-vdW": 0.48, "RPBE": 0.48, "range": "0.10 eV, 23% of their mean size (0.10 eV without RPBE)"}, "reaction_energy_eV": {"rev-vdW-DF2": -0.12, "r²SCAN+rVV10": -0.14, "optB88-vdW": -0.11, "RPBE": -0.26, "range": "0.15 eV, 95% of their mean size (0.03 eV without RPBE)", "signs": "agree"}, "rates": {"about": "By transition-state theory, at kT/h over the highest in free energy of the top and the two sides, with no tunnelling, diffusion or count of equivalent paths. Where two fragments meet, a constant is per site, and is to be multiplied by both coverages. The adsorbate's atoms vibrate harmonically on a rigid slab, with imaginary modes and those under 50 cm⁻¹ raised to that, which understates the entropy of what is loosely bound.", "°C": [200, 300, 400], "forward": {"rev-vdW-DF2_zero_point_change_to_the_top_eV": 0.0, "rev-vdW-DF2_prefactor_over_the_top_at_300_°C_per_s": "4.1e+11", "log10_rate_constant_per_s": {"rev-vdW-DF2": [7.1, 7.9, 8.4], "r²SCAN+rVV10": [7.6, 8.3, 8.8], "optB88-vdW": [6.5, 7.4, 8.0], "RPBE": [6.5, 7.4, 8.0], "range": [1.1, 0.9, 0.8], "range_without_RPBE": [1.1, 0.9, 0.8]}}, "backward": {"rev-vdW-DF2_zero_point_change_to_the_top_eV": 0.0, "rev-vdW-DF2_prefactor_over_the_top_at_300_°C_per_s": "5.1e+11", "log10_rate_constant_per_s": {"rev-vdW-DF2": [6.0, 7.0, 7.7], "r²SCAN+rVV10": [6.2, 7.2, 7.8], "optB88-vdW": [5.5, 6.5, 7.3], "RPBE": [3.9, 5.2, 6.2], "range": [2.3, 2.0, 1.6], "range_without_RPBE": [0.7, 0.7, 0.5]}}}, "in_rev-vdW-DF2": {"apart": {"AlH(CH3)2Cl*": "Al to 3 Al; Cl to 1 Al; H to 1 Al", "AlH(CH3)Cl*": "Al to 2 Al; Cl to 1 Al; H to 1 Al", "CH3*": "C to 1 Al"}, "along_the_path": {"before": {"eV_against_the_top_on_the_structures_mesh": -0.13, "parting_Al1–C2_Å": 2.14, "bonded": "Al to 4 Al and 1 Cu; C to 1 Al; Cl to 1 Al; H to 1 Al"}, "top": {"eV_against_the_top_on_the_structures_mesh": 0.0, "parting_Al1–C2_Å": 2.78, "bonded": "Al to 4 Al and 1 Cu; C to 1 Al; Cl to 1 Al; H to 1 Al"}, "after": {"eV_against_the_top_on_the_structures_mesh": -0.25, "parting_Al1–C2_Å": 3.86, "bonded": "Al to 2 Al; C to 1 Al; Cl to 1 Al; H to 1 Al"}}, "at_the_top": {"bonds_to_the_slab_Å": {"Al1–Cu(s)": [2.64], "Al1–Al(s)": [2.74, 2.81, 3.03, 3.11], "C2–Al(s)": [2.05], "Cl10–Al(s)": [2.28], "H11–Al(s)": [1.68]}, "own_bonds_Å": {"Al1–C6": 1.98, "Al1–Cl10": 2.58, "Al1–H11": 1.8}, "bader_charge_e": -1.36, "bader_charges_e": {"Al1": 1.76, "C2": -0.74, "C6": -0.67, "Cl10": -0.87}, "work_function_eV": {"clean": 4.06, "with_it": 4.25}, "d_band_centre_of_the_bonded_atoms_when_clean_eV": -3.8, "largest_move_of_a_slab_atom_Å": 0.56, "wavenumbers_cm-1": "75i 47 72 91 119 132 149 169 175 187 199 258 420 554 576 601 633 638 688 1044 1161 1178 1377 1392 1394 1405 1548 2904 2930 2955 3010 3018 3024", "structure_Å": "Al1 0.00 0.00 1.83; C2 -2.22 1.55 2.46; H3 -1.27 1.64 3.01; H4 -2.86 0.85 3.01; H5 -2.66 2.56 2.54; C6 0.80 -0.29 3.61; H7 1.74 0.27 3.71; H8 1.00 -1.36 3.78; H9 0.10 0.04 4.40; Cl10 -1.80 -1.74 2.44; H11 0.72 1.64 1.70; Cu(s) -0.49 -0.04 -0.77; Al(s) 0.55 2.16 0.11; Al(s) 1.74 -1.09 0.02; Al(s) -2.43 1.17 0.46; Al(s) -1.55 -2.16 0.21"}}, "run_times": ["a search for a fragment's poses with the learned potential PET-MAD (99 atoms): 627 s on 16 vCPUs (AMD EPYC).", "a search for a step's saddles with the learned potential PET-MAD (99 atoms): 1,020 s on 16 vCPUs (AMD EPYC).", "rev-vdW-DF2 search for a saddle and its ends in our DFT code, with the learned potential PET-MAD choosing the steps, 2 runs (99 atoms): 354 to 741 s each on 16 vCPUs (AMD EPYC).", "rev-vdW-DF2 relaxation of a slab in our DFT code (88 atoms): 45 s on 16 vCPUs (AMD EPYC).", "rev-vdW-DF2 single point on a slab in our DFT code, with a search for lower electronic states, 3 runs (88 to 99 atoms): 29 to 344 s each on 16 vCPUs (AMD EPYC).", "r²SCAN+rVV10 single point on a slab in our DFT code, with a search for lower electronic states, 2 runs (88 to 99 atoms): 112 to 186 s each on 16 vCPUs (AMD EPYC).", "optB88-vdW single point on a slab in our DFT code, with a search for lower electronic states, 2 runs (88 to 99 atoms): 32 to 62 s each on 16 vCPUs (AMD EPYC).", "RPBE single point on a slab in our DFT code, with a search for lower electronic states, 2 runs (88 to 99 atoms): 34 to 59 s each on 16 vCPUs (AMD EPYC).", "searches for saddles and their ends with a learned potential, and not DFT (99 atoms): 22 s on one shared H100.", "rev-vdW-DF2 force constants of an adsorbate by finite differences in our DFT code, 2 runs (99 atoms): 965 to 966 s each on 16 vCPUs (AMD EPYC)."]}